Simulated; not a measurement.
{"formula": "Mg4PdGa2", "space_group": "Cmmm", "property": "relaxed structure and formation energy", "method": {"name": "r²SCAN", "program": "dft", "known_error": "On alloys and other crystals with few anions or none in our tests, it missed measured formation enthalpies by 0.05 eV per atom and volumes by 1.5% on average. Its competing phases and elements may have used any of our builds. Put on one zero, their energies agreed within 0.13 meV per atom in nine of ten, but about one magnetic run in fifty ended in another state."}, "notes": ["A learned potential took the relaxation's first steps, and DFT finished it. No distortion of lower symmetry was looked for, except any that an order of spins or orbitals brings, so the crystal may be unstable against one.", "The hull is built from a list of measured and predicted phases of these elements, in the same method. Most of those were relaxed by a learned potential and then loosely by DFT, which in a few left the potential's cell as it was.", "In our tests the cohesive energies of 22 transition metals missed by 0.4 eV per atom on average, and a compound carries its elements' errors in proportion.", "The states at the Fermi level are averaged over about 0.1 eV.", "A label such as Mg1 counts that element's sites, in the structure's order.", "The formation energy is relative to hcp Mg, fcc Pd (ferromagnetic in r²SCAN, unlike the real metal; the moments lower that metal by about 10 meV per Pd atom) and α-Ga.", "Our list of phases has no other structure of this formula, so none was compared."], "values": {"formation_energy_eV_per_atom": -0.315, "energy_above_hull_meV_per_atom": 39, "cohesive_energy_eV_per_atom": 2.69, "band_gap_eV": 0.0, "states_at_fermi_level_per_eV_per_atom": 0.26, "unenhanced_sommerfeld_coefficient_mJ_per_K2_per_mol_of_atoms": 0.61, "density_g_per_cm3": 4.33, "volume_Å3_per_atom": 18.78, "magnetic_order": "none", "dimensions_of_bonding": 3, "is_polar": false, "nearest_neighbours_Å": {"Mg–Ga": 2.75, "Mg–Pd": 2.78}, "neighbours": {"Mg1": "2 Pd at 2.78 Å, 4 Ga at 2.83 Å and 6 Mg (4 at 3.03 and 2 at 3.61 Å)", "Mg2": "4 Ga (2 at 2.75 and 2 at 2.88 Å), 2 Pd at 3.00 Å and 5 Mg at 3.03 Å", "Pd": "8 Mg (4 at 2.78 and 4 at 3.00 Å) and 4 Ga at 2.80 Å [cuboctahedron]", "Ga": "8 Mg (2 at 2.75, 4 at 2.83 and 2 at 2.88 Å) and 2 Pd at 2.80 Å"}, "shortest_distances_of_other_pairs_Å": {"Ga–Ga": 3.57}, "lowest_mixture_of_other_formulas": [{"formula": "Mg2PdGa", "space_group": "P6_3/mmc", "share_of_atoms": 0.571, "formation_energy_eV_per_atom": -0.504, "structure_is_from": "OQMD"}, {"formula": "Mg2Ga", "space_group": "P-62c", "share_of_atoms": 0.429, "formation_energy_eV_per_atom": -0.154, "structure_is_from": "the Materials Project"}], "energy_above_that_mixture_meV_per_atom": 39}, "structure": {"cell": {"a": 7.211, "b": 8.458, "c": 4.31}, "sites": [["Mg", "4e", 0.25, 0.25, 0], ["Mg", "4h", 0.2897, 0, 0.5], ["Pd", "2a", 0, 0, 0], ["Ga", "4j", 0, 0.2112, 0.5]], "relaxed_in": "r²SCAN", "before_relaxation": {"source": "a calculated one from the Alexandria database", "space_group": "Cmmm", "cell": {"a": 7.165, "b": 8.582, "c": 4.372}, "sites": [["Mg", "4e", 0.25, 0.25, 0], ["Mg", "4h", 0.2912, 0, 0.5], ["Pd", "2a", 0, 0, 0], ["Ga", "4j", 0, 0.2112, 0.5]]}}, "notes_on_the_results": {"notes": ["The relaxed crystal is itself among the listed phases, one from Alexandria.", "No moments survive from a start with parallel spins."]}, "run_times": {"relaxation_and_ground_state": ["The learned potential PET-MAD, first guess at the structure, which DFT may not use (7 atoms): 14 s on 4 vCPUs (Intel Xeon).", "r²SCAN single point, 4 runs (7 atoms): from 7 s (64 k-points, spin-polarised) to 19 s (686 k-points) on 4 vCPUs (AMD EPYC), summing to 43 s.", "r²SCAN relaxation (7 atoms, 288 k-points, 5 steps): 10 s on 16 vCPUs (AMD EPYC).", "r²SCAN single point with band energies (7 atoms, 336 k-points, bands at 274 k-points): 9 s on 16 vCPUs (AMD EPYC).", "Together these used 8.9 vCPU-minutes."]}}